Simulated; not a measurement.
{"formula": "Sr3MgRe2N6", "space_group": "P-3m1", "property": "orbital make-up of the electronic states", "method": {"name": "r²SCAN, with Löwdin's projections of the states", "program": "our DFT code", "known_error": "In our tests on 61 crystals, our DFT code and VASP agreed within 0.05 eV on a centre and 1 point on a share nine times in ten, but another choice of orbitals often changes a share by 10 to 60% of itself, and typically moves a centre by 0.1 eV, or by 0.3 for an early metal's d and 0.7 for a metal's p."}, "notes": ["Our DFT code projects the states on free atoms' orbitals, made orthogonal by Löwdin's method, and our own script averages over energy, so counts and shares are approximate.", "A shell's centre is the mean energy of the middle 80% of its filled states, over all its element's atoms, and its marks are the means around their 10% and 90% points. Its count includes its share of the bonds, so a formally empty shell has one too.", "What a shell has below the lowest energy that is counted, as in the 2s bands of N, O and F, is left out, so its count can be short.", "Energies are from the valence-band top, and states are counted down to −12 eV. A shell may have gaps between its marks, so its centre is a mean and needn't be a level. Weight in a distant band can pull a mark far out, and the centre too.", "The shares of the highest filled and the lowest empty state are means over any states that are degenerate with them. Those within 0.3 eV can differ, since a flatter band nearby can outweigh that state.", "The rest of the states lies in shells that aren't named, such as most elements' outer s, or in no orbital, as between the atoms. Most metals' empty p shells aren't projected on, so their neighbours' counts and shares take in part of that weight.", "The empty d shell of Sr is projected on for the shares, and not for the counts.", "The d shell of Sr is wide enough to take in part of the neighbours' states, so its weight in the filled states can be too high.", "These states are calculated without spin–orbit coupling, which would split Re 5d.", "The remaining notes are on the crystal's structure and ground state.", "The gap in r²SCAN is typically 20 to 30% too narrow, by our tests."], "structure": {"cell": {"a": 5.977, "c": 6.718}, "sites": [["Sr", "1a", 0, 0, 0], ["Sr", "2d", "1/3", "2/3", 0.302], ["Mg", "1b", 0, 0, 0.5], ["Re", "2d", "1/3", "2/3", 0.768], ["N", "6i", 0.1666, 0.8334, 0.7054]], "relaxed_in": "r²SCAN", "starting_structure": "a calculated one from the Alexandria database"}, "values": {"filled_shells": {"Re 5d": {"electrons_per_atom": 4.7, "centre_eV": -3.99, "lower_mark_eV": -5.4, "upper_mark_eV": -1.1}, "N 2p": {"electrons_per_atom": 4.3, "centre_eV": -3.15, "lower_mark_eV": -5.2, "upper_mark_eV": -1.2}}, "shares_within_0.3_eV_of_the_valence_band_top_percent": {"Re 5d": 42, "N 2p": 28, "Sr 4d": 10, "the rest": 20}, "shares_within_0.3_eV_of_the_conduction_band_bottom_percent": {"Re 5d": 38, "N 2p": 31, "Sr 4d": 25, "the rest": 6}, "shares_of_the_highest_filled_state_percent": {"N 2p": 42, "Re 5d": 30, "Sr 4d": 9, "the rest": 19}, "shares_of_the_lowest_empty_state_percent": {"Sr 4d": 38, "Re 5d": 35, "N 2p": 25, "the rest": 2}}, "ground_state": {"method": "r²SCAN", "program": "our DFT code", "energy_above_hull_meV_per_atom": 0, "magnetic_order": "none"}, "run_times": {"this_property": ["Our DFT code, r²SCAN single point with density of states, 2 runs (12 atoms, 100 k-points, 1,089-point k-mesh for the density of states): 10 to 13 s each on 16 vCPUs (AMD EPYC).", "Of these, the runs added for the analysis of the shells (methods run: r²SCAN) used 2.7 vCPU-minutes.", "Of these, the runs added for the analysis of the band edges (methods run: r²SCAN) used 3.5 vCPU-minutes.", "A calculation may also rest on runs that weren't added for it."]}}